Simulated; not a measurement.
{"material": "amorphous Mg₀.₇Si₀.₃O₀.₉₅N₀.₂₄ on GaN", "family": "amorphous insulators on GaN and silicon carbide", "design": {"channel": "GaN", "host": "Mg", "guest": "Si", "share": 0.3, "nitrogen": 0.2}, "what": "one periodic stack of amorphous Mg₀.₇Si₀.₃O₀.₉₅N₀.₂₄ and GaN(0001), with two interfaces", "formula": "Ga120Mg44H18N136O67Si19", "method": "Quenched from the melt with the learned potential PET-MAD, and partly relaxed in r²SCAN with the channel's inner planes held. The barriers use this stack's line-up, HSE06 edges for the channel, and dielectric-dependent PBE0 edges for the vibrating glass. The channel is two mirrored halves, whose backs are capped with hydrogen and face each other across a gap.", "check_against_measurements": {"summary": "Barriers for holes were compared with 18 photoemission values from three groups, mostly of simple oxides on GaN. A change of insulator within one group's values was 0.63 eV off, against 1.03 eV for predicting no change, but among the metal oxides alone it was hardly better than predicting no change. Barriers for electrons failed the same check (1.6 eV off, no better than no change), and oxynitrides, the interface's own dipole and the other properties are unchecked.", "properties": {"barrier for holes": {"bar": "missed, with an error in a change of 0.63 eV, where 0.5 was allowed and predicting no change gives 1.03", "least_change_taken_as_resolved": "0.65 eV"}}, "failed": {"barrier for electrons": "an error in a change of 1.63 eV, against a bar of 0.50 and 1.60 for predicting no change"}}, "known_limit": "Against 12 measured cases on GaN and SiC, ten of this method's conduction edges were within about 0.8 eV, as often high as low. MgO's was about 3 eV too low, and that of an oxide of Al and Ti 1.5 eV too high. So a change in the barrier for electrons between insulators was no better than predicting none.", "caveats": ["By our own rule, a cell is partly crystallised if its cations' strongest Bragg peak is over half a perfect crystal's. Glassy ones have 0.15 to 0.4 of it, and some lie between.", "The hybrid's gaps of these glasses can miss those of real films by about 2 eV either way. Silica's is 9.9 eV against a measured 8.9 (Afanas'ev and Stesmans, 2000), and MgO's barriers on GaN are 2.3 eV for holes and 0.1 for electrons, against a measured 1.2 and 2.8 (Supardan and colleagues, 2019)."], "why_null": "On GaN, this method put the conduction edge about 3 eV too low for MgO, and 1.5 eV too high for an oxide of Al and Ti, so it gives no barrier for electrons for insulators like those.", "against_photoemission": "This very pair wasn't compared. In the check's MgO on GaN, the insulator's conduction edge over the channel's valence edge is 2.91 eV below one group's measured value, and the barrier for holes is 1.12 eV above one group's measured value. Nitrogen moves the valence edge, and this design may miss by another amount.", "quench_ps": 13.8, "partly_crystallised": false, "strongest_bragg_peak_of_the_cations": 0.198, "barriers_ev": {"electrons": null, "holes": -0.737}, "r2scan_gap_at_one_k_point_ev": 0.094, "largest_force_left_ev_angstrom": 0.025, "structure_from_learned_potential": {"lattice_angstrom": [[9.567, 5.524, 0.0], [-9.567, 5.524, 0.0], [0.0, 0.0, 48.084]], "sites_fractional": [["Ga", 0.9919, 0.5052, 0.5876], ["Ga", 0.163, 0.8418, 0.582], ["Ga", 0.9936, 0.9989, 0.5836], ["Ga", 0.1607, 0.3332, 0.5766], ["Ga", 0.3276, 0.6647, 0.581], ["Ga", 0.3346, 0.1735, 0.5843], ["Ga", 0.4982, 0.5041, 0.5806], ["Ga", 0.6645, 0.8341, 0.5817], ["Ga", 0.4904, 0.995, 0.5858], ["Ga", 0.6625, 0.3412, 0.5865], ["Ga", 0.8301, 0.6693, 0.5779], ["Ga", 0.8244, 0.1633, 0.586], ["N", 0.1596, 0.6685, 0.5716], ["N", 0.3342, 0.0074, 0.57], ["N", 0.1624, 0.1656, 0.5714], ["N", 0.3278, 0.4984, 0.5686], ["N", 0.4967, 0.833, 0.5701], ["N", 0.4985, 0.3365, 0.5693], ["N", 0.6614, 0.669, 0.5678], ["N", 0.8306, 0.0039, 0.5698], ["N", 0.659, 0.1677, 0.573], ["N", 0.8299, 0.4995, 0.5699], ["N", 0.9981, 0.8391, 0.5681], ["N", 0.9933, 0.3361, 0.5727], ["Ga", 0.1643, 0.6664, 0.5299], ["Ga", 0.3348, 0.0015, 0.5296], ["Ga", 0.1666, 0.1644, 0.529], ["Ga", 0.3342, 0.5009, 0.5278], ["Ga", 0.5004, 0.8346, 0.5293], ["Ga", 0.5009, 0.3331, 0.5293], ["Ga", 0.6658, 0.6673, 0.5279], ["Ga", 0.8333, 0.001, 0.5294], ["Ga", 0.6648, 0.1668, 0.5311], ["Ga", 0.8324, 0.4982, 0.5295], ["Ga", 0.0006, 0.8348, 0.5283], ["Ga", 0.9964, 0.3337, 0.5297], ["N", 0.0, 0.5, 0.5162], ["N", 0.1667, 0.8333, 0.5162], ["N", 0.0, 0.0, 0.5162], ["N", 0.1667, 0.3333, 0.5162], ["N", 0.3333, 0.6667, 0.5162], ["N", 0.3333, 0.1667, 0.5162], ["N", 0.5, 0.5, 0.5162], ["N", 0.6667, 0.8333, 0.5162], ["N", 0.5, 0.0, 0.5162], ["N", 0.6667, 0.3333, 0.5162], ["N", 0.8333, 0.6667, 0.5162], ["N", 0.8333, 0.1667, 0.5162], ["Ga", 0.0, 0.5, 0.4755], ["Ga", 0.1667, 0.8333, 0.4755], ["Ga", 0.0, 0.0, 0.4755], ["Ga", 0.1667, 0.3333, 0.4755], ["Ga", 0.3333, 0.6667, 0.4755], ["Ga", 0.3333, 0.1667, 0.4755], ["Ga", 0.5, 0.5, 0.4755], ["Ga", 0.6667, 0.8333, 0.4755], ["Ga", 0.5, 0.0, 0.4755], ["Ga", 0.6667, 0.3333, 0.4755], ["Ga", 0.8333, 0.6667, 0.4755], ["Ga", 0.8333, 0.1667, 0.4755], ["N", 0.1667, 0.6667, 0.4622], ["N", 0.3333, 1.0, 0.4622], ["N", 0.1667, 0.1667, 0.4622], ["N", 0.3333, 0.5, 0.4622], ["N", 0.5, 0.8333, 0.4622], ["N", 0.5, 0.3333, 0.4622], ["N", 0.6667, 0.6667, 0.4622], ["N", 0.8333, 1.0, 0.4622], ["N", 0.6667, 0.1667, 0.4622], ["N", 0.8333, 0.5, 0.4622], ["N", 0.0, 0.8333, 0.4622], ["N", 1.0, 0.3333, 0.4622], ["Ga", 0.1667, 0.6667, 0.4215], ["Ga", 0.3333, 1.0, 0.4215], ["Ga", 0.1667, 0.1667, 0.4215], ["Ga", 0.3333, 0.5, 0.4215], ["Ga", 0.5, 0.8333, 0.4215], ["Ga", 0.5, 0.3333, 0.4215], ["Ga", 0.6667, 0.6667, 0.4215], ["Ga", 0.8333, 1.0, 0.4215], ["Ga", 0.6667, 0.1667, 0.4215], ["Ga", 0.8333, 0.5, 0.4215], ["Ga", 0.0, 0.8333, 0.4215], ["Ga", 1.0, 0.3333, 0.4215], ["N", 0.0, 0.5, 0.4082], ["N", 0.1667, 0.8333, 0.4082], ["N", 0.0, 0.0, 0.4082], ["N", 0.1667, 0.3333, 0.4082], ["N", 0.3333, 0.6667, 0.4082], ["N", 0.3333, 0.1667, 0.4082], ["N", 0.5, 0.5, 0.4082], ["N", 0.6667, 0.8333, 0.4082], ["N", 0.5, 0.0, 0.4082], ["N", 0.6667, 0.3333, 0.4082], ["N", 0.8333, 0.6667, 0.4082], ["N", 0.8333, 0.1667, 0.4082], ["Ga", 0.0, 0.5, 0.3675], ["Ga", 0.1667, 0.8333, 0.3675], ["Ga", 0.0, 0.0, 0.3675], ["Ga", 0.1667, 0.3333, 0.3675], ["Ga", 0.3333, 0.6667, 0.3675], ["Ga", 0.3333, 0.1667, 0.3675], ["Ga", 0.5, 0.5, 0.3675], ["Ga", 0.6667, 0.8333, 0.3675], ["Ga", 0.5, 0.0, 0.3675], ["Ga", 0.6667, 0.3333, 0.3675], ["Ga", 0.8333, 0.6667, 0.3675], ["Ga", 0.8333, 0.1667, 0.3675], ["N", 0.1667, 0.6667, 0.3542], ["N", 0.3333, 1.0, 0.3542], ["N", 0.1667, 0.1667, 0.3542], ["N", 0.3333, 0.5, 0.3542], ["N", 0.5, 0.8333, 0.3542], ["N", 0.5, 0.3333, 0.3542], ["N", 0.6667, 0.6667, 0.3542], ["N", 0.8333, 1.0, 0.3542], ["N", 0.6667, 0.1667, 0.3542], ["N", 0.8333, 0.5, 0.3542], ["N", 0.0, 0.8333, 0.3542], ["N", 1.0, 0.3333, 0.3542], ["H", 0.3333, 1.0, 0.3329], ["H", 0.1667, 0.1667, 0.3329], ["H", 0.3333, 0.5, 0.3329], ["H", 0.5, 0.8333, 0.3329], ["H", 0.6667, 0.6667, 0.3329], ["H", 0.6667, 0.1667, 0.3329], ["H", 0.8333, 0.5, 0.3329], ["H", 0.0, 0.8333, 0.3329], ["H", 1.0, 0.3333, 0.3329], ["Ga", 0.0038, 0.4936, 0.0], ["Ga", 0.1666, 0.8272, 0.9993], ["Ga", 0.0029, 0.9929, 0.9999], ["Ga", 0.1662, 0.328, 0.0024], ["Ga", 0.3346, 0.6658, 0.0022], ["Ga", 0.3402, 0.1644, 0.0026], ["Ga", 0.5027, 0.5049, 0.9998], ["Ga", 0.6671, 0.8335, 0.0003], ["Ga", 0.5029, 0.0031, 0.0007], ["Ga", 0.6678, 0.335, 0.999], ["Ga", 0.84, 0.6699, 0.9981], ["Ga", 0.836, 0.1669, 0.0024], ["N", 0.167, 0.6607, 0.0139], ["N", 0.3341, 0.9948, 0.0138], ["N", 0.1696, 0.161, 0.0133], ["N", 0.3342, 0.497, 0.0135], ["N", 0.502, 0.8357, 0.0137], ["N", 0.5037, 0.3385, 0.0132], ["N", 0.6722, 0.6686, 0.0125], ["N", 0.8363, 0.9974, 0.0124], ["N", 0.6696, 0.1705, 0.0137], ["N", 0.8367, 0.5002, 0.0108], ["N", 0.0007, 0.8296, 0.0142], ["N", 0.0016, 0.3301, 0.0153], ["Ga", 0.1664, 0.6661, 0.0543], ["Ga", 0.3329, 0.9983, 0.0544], ["Ga", 0.1666, 0.1652, 0.0544], ["Ga", 0.3338, 0.4996, 0.0545], ["Ga", 0.5005, 0.8342, 0.0544], ["Ga", 0.501, 0.3347, 0.0542], ["Ga", 0.6682, 0.6671, 0.0537], ["Ga", 0.834, 0.9993, 0.054], ["Ga", 0.6669, 0.1675, 0.0544], ["Ga", 0.8339, 0.5004, 0.0532], ["Ga", 1.0, 0.8325, 0.0542], ["Ga", 0.0002, 0.3336, 0.0551], ["N", 0.0, 0.5, 0.0673], ["N", 0.1667, 0.8333, 0.0673], ["N", 0.0, 0.0, 0.0673], ["N", 0.1667, 0.3333, 0.0673], ["N", 0.3333, 0.6667, 0.0673], ["N", 0.3333, 0.1667, 0.0673], ["N", 0.5, 0.5, 0.0673], ["N", 0.6667, 0.8333, 0.0673], ["N", 0.5, 0.0, 0.0673], ["N", 0.6667, 0.3333, 0.0673], ["N", 0.8333, 0.6667, 0.0673], ["N", 0.8333, 0.1667, 0.0673], ["Ga", 0.0, 0.5, 0.108], ["Ga", 0.1667, 0.8333, 0.108], ["Ga", 0.0, 0.0, 0.108], ["Ga", 0.1667, 0.3333, 0.108], ["Ga", 0.3333, 0.6667, 0.108], ["Ga", 0.3333, 0.1667, 0.108], ["Ga", 0.5, 0.5, 0.108], ["Ga", 0.6667, 0.8333, 0.108], ["Ga", 0.5, 0.0, 0.108], ["Ga", 0.6667, 0.3333, 0.108], ["Ga", 0.8333, 0.6667, 0.108], ["Ga", 0.8333, 0.1667, 0.108], ["N", 0.1667, 0.6667, 0.1213], ["N", 0.3333, 1.0, 0.1213], ["N", 0.1667, 0.1667, 0.1213], ["N", 0.3333, 0.5, 0.1213], ["N", 0.5, 0.8333, 0.1213], ["N", 0.5, 0.3333, 0.1213], ["N", 0.6667, 0.6667, 0.1213], ["N", 0.8333, 1.0, 0.1213], ["N", 0.6667, 0.1667, 0.1213], ["N", 0.8333, 0.5, 0.1213], ["N", 0.0, 0.8333, 0.1213], ["N", 1.0, 0.3333, 0.1213], ["Ga", 0.1667, 0.6667, 0.162], ["Ga", 0.3333, 1.0, 0.162], ["Ga", 0.1667, 0.1667, 0.162], ["Ga", 0.3333, 0.5, 0.162], ["Ga", 0.5, 0.8333, 0.162], ["Ga", 0.5, 0.3333, 0.162], ["Ga", 0.6667, 0.6667, 0.162], ["Ga", 0.8333, 1.0, 0.162], ["Ga", 0.6667, 0.1667, 0.162], ["Ga", 0.8333, 0.5, 0.162], ["Ga", 0.0, 0.8333, 0.162], ["Ga", 1.0, 0.3333, 0.162], ["N", 0.0, 0.5, 0.1754], ["N", 0.1667, 0.8333, 0.1754], ["N", 0.0, 0.0, 0.1754], ["N", 0.1667, 0.3333, 0.1754], ["N", 0.3333, 0.6667, 0.1754], ["N", 0.3333, 0.1667, 0.1754], ["N", 0.5, 0.5, 0.1754], ["N", 0.6667, 0.8333, 0.1754], ["N", 0.5, 0.0, 0.1754], ["N", 0.6667, 0.3333, 0.1754], ["N", 0.8333, 0.6667, 0.1754], ["N", 0.8333, 0.1667, 0.1754], ["Ga", 0.0, 0.5, 0.2161], ["Ga", 0.1667, 0.8333, 0.2161], ["Ga", 0.0, 0.0, 0.2161], ["Ga", 0.1667, 0.3333, 0.2161], ["Ga", 0.3333, 0.6667, 0.2161], ["Ga", 0.3333, 0.1667, 0.2161], ["Ga", 0.5, 0.5, 0.2161], ["Ga", 0.6667, 0.8333, 0.2161], ["Ga", 0.5, 0.0, 0.2161], ["Ga", 0.6667, 0.3333, 0.2161], ["Ga", 0.8333, 0.6667, 0.2161], ["Ga", 0.8333, 0.1667, 0.2161], ["N", 0.1667, 0.6667, 0.2294], ["N", 0.3333, 1.0, 0.2294], ["N", 0.1667, 0.1667, 0.2294], ["N", 0.3333, 0.5, 0.2294], ["N", 0.5, 0.8333, 0.2294], ["N", 0.5, 0.3333, 0.2294], ["N", 0.6667, 0.6667, 0.2294], ["N", 0.8333, 1.0, 0.2294], ["N", 0.6667, 0.1667, 0.2294], ["N", 0.8333, 0.5, 0.2294], ["N", 0.0, 0.8333, 0.2294], ["N", 1.0, 0.3333, 0.2294], ["H", 0.3333, 1.0, 0.2506], ["H", 0.1667, 0.1667, 0.2506], ["H", 0.3333, 0.5, 0.2506], ["H", 0.5, 0.8333, 0.2506], ["H", 0.6667, 0.6667, 0.2506], ["H", 0.6667, 0.1667, 0.2506], ["H", 0.8333, 0.5, 0.2506], ["H", 0.0, 0.8333, 0.2506], ["H", 1.0, 0.3333, 0.2506], ["Si", 0.3701, 0.7658, 0.6394], ["O", 0.4128, 0.3006, 0.8564], ["O", 0.6285, 0.8336, 0.9614], ["O", 0.8712, 0.7444, 0.7173], ["N", 0.8391, 0.0409, 0.8305], ["Mg", 0.1877, 0.1528, 0.9489], ["Si", 0.1571, 0.0674, 0.7138], ["O", 0.3757, 0.2599, 0.8008], ["N", 0.4859, 0.1565, 0.9141], ["O", 0.5711, 0.9331, 0.7795], ["O", 0.3229, 0.0511, 0.6608], ["Mg", 0.0405, 0.7016, 0.8872], ["N", 0.6129, 0.3031, 0.7719], ["Mg", 0.6854, 0.0304, 0.7079], ["O", 0.0248, 0.4533, 0.9623], ["O", 0.6959, 0.8651, 0.7279], ["Mg", 0.1646, 0.6392, 0.9457], ["N", 0.2398, 0.7714, 0.6577], ["O", 0.4627, 0.3955, 0.6651], ["Mg", 0.1001, 0.2088, 0.8951], ["O", 0.0265, 0.9688, 0.9611], ["O", 0.2118, 0.3629, 0.77], ["N", 0.7198, 0.4474, 0.7211], ["Mg", 0.5514, 0.6365, 0.8853], ["Mg", 0.7823, 0.7814, 0.7528], ["N", 0.4877, 0.4552, 0.7446], ["Si", 0.8754, 0.5976, 0.7139], ["O", 0.131, 0.2704, 0.6576], ["O", 0.1302, 0.2835, 0.9648], ["O", 0.5709, 0.4963, 0.9048], ["O", 0.0521, 0.0229, 0.6858], ["O", 0.5219, 0.5582, 0.9613], ["Si", 0.0916, 0.3834, 0.7871], ["Mg", 0.3362, 0.707, 0.8938], ["O", 0.8349, 0.7026, 0.6152], ["Mg", 0.9428, 0.1121, 0.6514], ["Si", 0.4231, 0.8964, 0.7936], ["Mg", 0.668, 0.5223, 0.9389], ["Si", 0.9039, 0.9437, 0.815], ["O", 0.8499, 0.6889, 0.9575], ["Si", 0.8258, 0.8276, 0.6313], ["Mg", 0.8224, 0.5671, 0.6418], ["Mg", 0.4724, 0.0791, 0.6859], ["O", 0.9588, 0.9824, 0.6226], ["O", 0.8502, 0.1742, 0.9636], ["O", 0.9631, 0.3658, 0.6741], ["O", 0.3327, 0.1048, 0.7591], ["O", 0.9544, 0.4999, 0.6254], ["Mg", 0.3311, 0.9576, 0.7377], ["Mg", 0.2284, 0.136, 0.8416], ["O", 0.4522, 0.5758, 0.8167], ["Mg", 0.3034, 0.4089, 0.8443], ["Si", 0.4511, 0.6955, 0.8368], ["Si", 0.2868, 0.9253, 0.6402], ["Mg", 0.9879, 0.4268, 0.8952], ["Mg", 0.1574, 0.6059, 0.8208], ["N", 0.3746, 0.7881, 0.8228], ["O", 0.8092, 0.1478, 0.6243], ["O", 0.6324, 0.3332, 0.9597], ["Mg", 0.9862, 0.2069, 0.7401], ["Si", 0.8878, 0.4928, 0.8529], ["O", 0.4974, 0.5056, 0.619], ["N", 0.0011, 0.2822, 0.9161], ["O", 0.7802, 0.0067, 0.6747], ["O", 0.6879, 0.8356, 0.6206], ["Mg", 0.3999, 0.5469, 0.6498], ["O", 0.1496, 0.4115, 0.8194], ["Si", 0.6368, 0.451, 0.7533], ["Mg", 0.5111, 0.8254, 0.7427], ["O", 0.4787, 0.6941, 0.9169], ["Mg", 0.1754, 0.1244, 0.7771], ["Mg", 0.7876, 0.291, 0.7619], ["Mg", 0.3747, 0.9468, 0.849], ["Mg", 0.304, 0.4568, 0.7344], ["Mg", 0.802, 0.3242, 0.7014], ["O", 0.3612, 0.1643, 0.9636], ["O", 0.5883, 0.7883, 0.8563], ["O", 0.8314, 0.7815, 0.6625], ["Mg", 0.2519, 0.1838, 0.6627], ["O", 0.4378, 0.0517, 0.8034], ["O", 0.1452, 0.6194, 0.9058], ["N", 0.0816, 0.0187, 0.8118], ["N", 0.6556, 0.3743, 0.6261], ["O", 0.6625, 0.1985, 0.6749], ["O", 0.3232, 0.6323, 0.6189], ["Mg", 0.6857, 0.0237, 0.9432], ["O", 0.6531, 0.0231, 0.9044], ["O", 0.3772, 0.9016, 0.892], ["O", 0.9313, 0.3709, 0.855], ["O", 0.3071, 0.2014, 0.7036], ["N", 0.0229, 0.6498, 0.8413], ["O", 0.0797, 0.092, 0.7401], ["N", 0.4709, 0.942, 0.7127], ["Mg", 0.9861, 0.2429, 0.8375], ["Mg", 0.4098, 0.4429, 0.7854], ["Mg", 0.0596, 0.8459, 0.8332], ["O", 0.3571, 0.2324, 0.6216], ["O", 0.8327, 0.9104, 0.7833], ["O", 0.4817, 0.7581, 0.6605], ["Mg", 0.7872, 0.2943, 0.6433], ["Si", 0.0011, 0.2997, 0.9496], ["O", 0.2345, 0.167, 0.9106], ["Mg", 0.4945, 0.3729, 0.7063], ["O", 0.3348, 0.6471, 0.7305], ["Si", 0.5033, 0.1753, 0.9486], ["N", 0.136, 0.7895, 0.962], ["O", 0.2111, 0.9626, 0.8598], ["Mg", 0.0716, 0.5713, 0.6603], ["O", 0.0447, 0.8411, 0.9144], ["O", 0.5343, 0.0547, 0.9625], ["O", 0.7439, 0.4459, 0.835], ["Si", 0.5324, 0.0569, 0.8934], ["O", 0.1712, 0.9266, 0.7155], ["O", 0.3468, 0.6638, 0.9631], ["Si", 0.015, 0.8194, 0.9479], ["O", 0.1393, 0.2385, 0.8575], ["O", 0.1069, 0.5363, 0.7815], ["N", 0.4409, 0.9327, 0.6244], ["Mg", 0.647, 0.9689, 0.6452], ["Si", 0.449, 0.1859, 0.7829], ["Mg", 0.0263, 0.8278, 0.6857], ["N", 0.5689, 0.1027, 0.8596], ["Mg", 0.2459, 0.9955, 0.9005], ["O", 0.7388, 0.5948, 0.772], ["Mg", 0.8069, 0.8699, 0.6959], ["O", 0.8713, 0.5162, 0.8865], ["O", 0.169, 0.9033, 0.6178], ["O", 0.8105, 0.2019, 0.7283], ["O", 0.8572, 0.7879, 0.8288], ["O", 0.0065, 0.5978, 0.7284], ["Mg", 0.7889, 0.609, 0.8119], ["Mg", 0.3573, 0.7452, 0.6947], ["Si", 0.4938, 0.6839, 0.9496], ["Mg", 0.7718, 0.0464, 0.791], ["Si", 0.5032, 0.3704, 0.6332], ["Mg", 0.1749, 0.6502, 0.7497], ["O", 0.3503, 0.5908, 0.8631], ["O", 0.9206, 0.6047, 0.679], ["O", 0.1281, 0.3401, 0.7126], ["O", 0.3061, 0.8299, 0.769], ["Mg", 0.433, 0.3027, 0.8967], ["N", 0.9308, 0.2494, 0.7801], ["Si", 0.1128, 0.3702, 0.6806], ["Mg", 0.5718, 0.277, 0.8454], ["Mg", 0.691, 0.9994, 0.8589], ["O", 0.2351, 0.5296, 0.6726]]}, "structure_after_r2scan": {"lattice_angstrom": [[9.567, 5.524, 0.0], [-9.567, 5.524, 0.0], [0.0, 0.0, 48.084]], "sites_fractional": [["Ga", 0.9949, 0.506, 0.5874], ["Ga", 0.1661, 0.8425, 0.5827], ["Ga", 0.9947, 0.9985, 0.5845], ["Ga", 0.1632, 0.3337, 0.5778], ["Ga", 0.3311, 0.6657, 0.5815], ["Ga", 0.3367, 0.1732, 0.5845], ["Ga", 0.5007, 0.5043, 0.5811], ["Ga", 0.6655, 0.8344, 0.5821], ["Ga", 0.4944, 0.9946, 0.5864], ["Ga", 0.6646, 0.3403, 0.5867], ["Ga", 0.8318, 0.6691, 0.578], ["Ga", 0.8268, 0.1629, 0.5861], ["N", 0.1632, 0.6697, 0.5716], ["N", 0.3372, 0.0076, 0.5703], ["N", 0.1636, 0.1653, 0.5716], ["N", 0.3302, 0.4986, 0.5688], ["N", 0.4987, 0.8333, 0.5698], ["N", 0.5004, 0.3369, 0.5694], ["N", 0.6632, 0.6692, 0.5678], ["N", 0.8329, 0.0034, 0.5698], ["N", 0.6612, 0.1676, 0.5726], ["N", 0.8319, 0.4998, 0.5699], ["N", 0.0009, 0.8396, 0.5685], ["N", 0.9961, 0.3367, 0.5724], ["Ga", 0.1648, 0.6667, 0.5303], ["Ga", 0.3354, 0.0016, 0.53], ["Ga", 0.1665, 0.1645, 0.5295], ["Ga", 0.3342, 0.5007, 0.5283], ["Ga", 0.5007, 0.8347, 0.5295], ["Ga", 0.5011, 0.3333, 0.5296], ["Ga", 0.6658, 0.6674, 0.5282], ["Ga", 0.8335, 0.0009, 0.5297], ["Ga", 0.6649, 0.1666, 0.5313], ["Ga", 0.8325, 0.4981, 0.5297], ["Ga", 0.0011, 0.8351, 0.5287], ["Ga", 0.9969, 0.3337, 0.5301], ["N", 0.0, 0.5, 0.5162], ["N", 0.1667, 0.8333, 0.5162], ["N", 0.0, 0.0, 0.5162], ["N", 0.1667, 0.3333, 0.5162], ["N", 0.3333, 0.6667, 0.5162], ["N", 0.3333, 0.1667, 0.5162], ["N", 0.5, 0.5, 0.5162], ["N", 0.6667, 0.8333, 0.5162], ["N", 0.5, 0.0, 0.5162], ["N", 0.6667, 0.3333, 0.5162], ["N", 0.8333, 0.6667, 0.5162], ["N", 0.8333, 0.1667, 0.5162], ["Ga", 0.0, 0.5, 0.4755], ["Ga", 0.1667, 0.8333, 0.4755], ["Ga", 0.0, 0.0, 0.4755], ["Ga", 0.1667, 0.3333, 0.4755], ["Ga", 0.3333, 0.6667, 0.4755], ["Ga", 0.3333, 0.1667, 0.4755], ["Ga", 0.5, 0.5, 0.4755], ["Ga", 0.6667, 0.8333, 0.4755], ["Ga", 0.5, 0.0, 0.4755], ["Ga", 0.6667, 0.3333, 0.4755], ["Ga", 0.8333, 0.6667, 0.4755], ["Ga", 0.8333, 0.1667, 0.4755], ["N", 0.1667, 0.6667, 0.4622], ["N", 0.3333, 1.0, 0.4622], ["N", 0.1667, 0.1667, 0.4622], ["N", 0.3333, 0.5, 0.4622], ["N", 0.5, 0.8333, 0.4622], ["N", 0.5, 0.3333, 0.4622], ["N", 0.6667, 0.6667, 0.4622], ["N", 0.8333, 1.0, 0.4622], ["N", 0.6667, 0.1667, 0.4622], ["N", 0.8333, 0.5, 0.4622], ["N", 0.0, 0.8333, 0.4622], ["N", 1.0, 0.3333, 0.4622], ["Ga", 0.1667, 0.6667, 0.4215], ["Ga", 0.3333, 1.0, 0.4215], ["Ga", 0.1667, 0.1667, 0.4215], ["Ga", 0.3333, 0.5, 0.4215], ["Ga", 0.5, 0.8333, 0.4215], ["Ga", 0.5, 0.3333, 0.4215], ["Ga", 0.6667, 0.6667, 0.4215], ["Ga", 0.8333, 1.0, 0.4215], ["Ga", 0.6667, 0.1667, 0.4215], ["Ga", 0.8333, 0.5, 0.4215], ["Ga", 0.0, 0.8333, 0.4215], ["Ga", 1.0, 0.3333, 0.4215], ["N", 0.0, 0.5, 0.4082], ["N", 0.1667, 0.8333, 0.4082], ["N", 0.0, 0.0, 0.4082], ["N", 0.1667, 0.3333, 0.4082], ["N", 0.3333, 0.6667, 0.4082], ["N", 0.3333, 0.1667, 0.4082], ["N", 0.5, 0.5, 0.4082], ["N", 0.6667, 0.8333, 0.4082], ["N", 0.5, 0.0, 0.4082], ["N", 0.6667, 0.3333, 0.4082], ["N", 0.8333, 0.6667, 0.4082], ["N", 0.8333, 0.1667, 0.4082], ["Ga", 0.0, 0.5, 0.3675], ["Ga", 0.1667, 0.8333, 0.3675], ["Ga", 0.0, 0.0, 0.3675], ["Ga", 0.1667, 0.3333, 0.3675], ["Ga", 0.3333, 0.6667, 0.3675], ["Ga", 0.3333, 0.1667, 0.3675], ["Ga", 0.5, 0.5, 0.3675], ["Ga", 0.6667, 0.8333, 0.3675], ["Ga", 0.5, 0.0, 0.3675], ["Ga", 0.6667, 0.3333, 0.3675], ["Ga", 0.8333, 0.6667, 0.3675], ["Ga", 0.8333, 0.1667, 0.3675], ["N", 0.1667, 0.6667, 0.3542], ["N", 0.3333, 1.0, 0.3542], ["N", 0.1667, 0.1667, 0.3542], ["N", 0.3333, 0.5, 0.3542], ["N", 0.5, 0.8333, 0.3542], ["N", 0.5, 0.3333, 0.3542], ["N", 0.6667, 0.6667, 0.3542], ["N", 0.8333, 1.0, 0.3542], ["N", 0.6667, 0.1667, 0.3542], ["N", 0.8333, 0.5, 0.3542], ["N", 0.0, 0.8333, 0.3542], ["N", 1.0, 0.3333, 0.3542], ["H", 0.3333, 1.0, 0.3329], ["H", 0.1667, 0.1667, 0.3329], ["H", 0.3333, 0.5, 0.3329], ["H", 0.5, 0.8333, 0.3329], ["H", 0.6667, 0.6667, 0.3329], ["H", 0.6667, 0.1667, 0.3329], ["H", 0.8333, 0.5, 0.3329], ["H", 0.0, 0.8333, 0.3329], ["H", 1.0, 0.3333, 0.3329], ["Ga", 0.0035, 0.4932, 0.9995], ["Ga", 0.1654, 0.8254, 0.9992], ["Ga", 0.0028, 0.9921, 0.9996], ["Ga", 0.1653, 0.3273, 0.0023], ["Ga", 0.3344, 0.6652, 0.002], ["Ga", 0.339, 0.1641, 0.002], ["Ga", 0.5023, 0.5045, 0.9995], ["Ga", 0.6665, 0.8328, 0.9998], ["Ga", 0.5019, 0.0026, 0.0003], ["Ga", 0.6666, 0.3338, 0.9986], ["Ga", 0.8393, 0.6693, 0.9978], ["Ga", 0.8354, 0.1665, 0.0021], ["N", 0.1669, 0.6594, 0.0141], ["N", 0.3334, 0.9947, 0.0137], ["N", 0.1689, 0.1603, 0.0135], ["N", 0.3339, 0.4963, 0.0135], ["N", 0.5019, 0.8356, 0.0136], ["N", 0.503, 0.3379, 0.0132], ["N", 0.6717, 0.6684, 0.0126], ["N", 0.836, 0.9967, 0.0124], ["N", 0.669, 0.17, 0.0137], ["N", 0.8361, 0.4993, 0.0108], ["N", 0.9998, 0.8288, 0.0143], ["N", 0.0009, 0.3297, 0.0153], ["Ga", 0.1663, 0.6658, 0.0541], ["Ga", 0.3328, 0.9983, 0.0541], ["Ga", 0.1666, 0.1651, 0.0542], ["Ga", 0.3337, 0.4995, 0.0542], ["Ga", 0.5004, 0.8343, 0.0542], ["Ga", 0.5009, 0.3347, 0.0539], ["Ga", 0.6682, 0.6672, 0.0535], ["Ga", 0.834, 0.9991, 0.0537], ["Ga", 0.6667, 0.1676, 0.0541], ["Ga", 0.8339, 0.5003, 0.0529], ["Ga", 0.9997, 0.8324, 0.054], ["Ga", 0.0001, 0.3336, 0.0549], ["N", 0.0, 0.5, 0.0673], ["N", 0.1667, 0.8333, 0.0673], ["N", 0.0, 0.0, 0.0673], ["N", 0.1667, 0.3333, 0.0673], ["N", 0.3333, 0.6667, 0.0673], ["N", 0.3333, 0.1667, 0.0673], ["N", 0.5, 0.5, 0.0673], ["N", 0.6667, 0.8333, 0.0673], ["N", 0.5, 0.0, 0.0673], ["N", 0.6667, 0.3333, 0.0673], ["N", 0.8333, 0.6667, 0.0673], ["N", 0.8333, 0.1667, 0.0673], ["Ga", 0.0, 0.5, 0.108], ["Ga", 0.1667, 0.8333, 0.108], ["Ga", 0.0, 0.0, 0.108], ["Ga", 0.1667, 0.3333, 0.108], ["Ga", 0.3333, 0.6667, 0.108], ["Ga", 0.3333, 0.1667, 0.108], ["Ga", 0.5, 0.5, 0.108], ["Ga", 0.6667, 0.8333, 0.108], ["Ga", 0.5, 0.0, 0.108], ["Ga", 0.6667, 0.3333, 0.108], ["Ga", 0.8333, 0.6667, 0.108], ["Ga", 0.8333, 0.1667, 0.108], ["N", 0.1667, 0.6667, 0.1213], ["N", 0.3333, 1.0, 0.1213], ["N", 0.1667, 0.1667, 0.1213], ["N", 0.3333, 0.5, 0.1213], ["N", 0.5, 0.8333, 0.1213], ["N", 0.5, 0.3333, 0.1213], ["N", 0.6667, 0.6667, 0.1213], ["N", 0.8333, 1.0, 0.1213], ["N", 0.6667, 0.1667, 0.1213], ["N", 0.8333, 0.5, 0.1213], ["N", 0.0, 0.8333, 0.1213], ["N", 1.0, 0.3333, 0.1213], ["Ga", 0.1667, 0.6667, 0.162], ["Ga", 0.3333, 1.0, 0.162], ["Ga", 0.1667, 0.1667, 0.162], ["Ga", 0.3333, 0.5, 0.162], ["Ga", 0.5, 0.8333, 0.162], ["Ga", 0.5, 0.3333, 0.162], ["Ga", 0.6667, 0.6667, 0.162], ["Ga", 0.8333, 1.0, 0.162], ["Ga", 0.6667, 0.1667, 0.162], ["Ga", 0.8333, 0.5, 0.162], ["Ga", 0.0, 0.8333, 0.162], ["Ga", 1.0, 0.3333, 0.162], ["N", 0.0, 0.5, 0.1754], ["N", 0.1667, 0.8333, 0.1754], ["N", 0.0, 0.0, 0.1754], ["N", 0.1667, 0.3333, 0.1754], ["N", 0.3333, 0.6667, 0.1754], ["N", 0.3333, 0.1667, 0.1754], ["N", 0.5, 0.5, 0.1754], ["N", 0.6667, 0.8333, 0.1754], ["N", 0.5, 0.0, 0.1754], ["N", 0.6667, 0.3333, 0.1754], ["N", 0.8333, 0.6667, 0.1754], ["N", 0.8333, 0.1667, 0.1754], ["Ga", 0.0, 0.5, 0.2161], ["Ga", 0.1667, 0.8333, 0.2161], ["Ga", 0.0, 0.0, 0.2161], ["Ga", 0.1667, 0.3333, 0.2161], ["Ga", 0.3333, 0.6667, 0.2161], ["Ga", 0.3333, 0.1667, 0.2161], ["Ga", 0.5, 0.5, 0.2161], ["Ga", 0.6667, 0.8333, 0.2161], ["Ga", 0.5, 0.0, 0.2161], ["Ga", 0.6667, 0.3333, 0.2161], ["Ga", 0.8333, 0.6667, 0.2161], ["Ga", 0.8333, 0.1667, 0.2161], ["N", 0.1667, 0.6667, 0.2294], ["N", 0.3333, 1.0, 0.2294], ["N", 0.1667, 0.1667, 0.2294], ["N", 0.3333, 0.5, 0.2294], ["N", 0.5, 0.8333, 0.2294], ["N", 0.5, 0.3333, 0.2294], ["N", 0.6667, 0.6667, 0.2294], ["N", 0.8333, 1.0, 0.2294], ["N", 0.6667, 0.1667, 0.2294], ["N", 0.8333, 0.5, 0.2294], ["N", 0.0, 0.8333, 0.2294], ["N", 1.0, 0.3333, 0.2294], ["H", 0.3333, 1.0, 0.2506], ["H", 0.1667, 0.1667, 0.2506], ["H", 0.3333, 0.5, 0.2506], ["H", 0.5, 0.8333, 0.2506], ["H", 0.6667, 0.6667, 0.2506], ["H", 0.6667, 0.1667, 0.2506], ["H", 0.8333, 0.5, 0.2506], ["H", 0.0, 0.8333, 0.2506], ["H", 1.0, 0.3333, 0.2506], ["Si", 0.3859, 0.7682, 0.6403], ["O", 0.411, 0.3016, 0.8558], ["O", 0.6271, 0.8332, 0.9613], ["O", 0.8501, 0.7278, 0.7164], ["N", 0.836, 0.0324, 0.8307], ["Mg", 0.1838, 0.151, 0.9475], ["Si", 0.1607, 0.0632, 0.7131], ["O", 0.364, 0.2498, 0.8], ["N", 0.4838, 0.1557, 0.9139], ["O", 0.5692, 0.9315, 0.78], ["O", 0.3378, 0.0548, 0.6602], ["Mg", 0.038, 0.6923, 0.8879], ["N", 0.6065, 0.2953, 0.7724], ["Mg", 0.6837, 0.0152, 0.7111], ["O", 0.0241, 0.45, 0.9622], ["O", 0.6685, 0.837, 0.7289], ["Mg", 0.1648, 0.6358, 0.9452], ["N", 0.2519, 0.7714, 0.6579], ["O", 0.4654, 0.3914, 0.6653], ["Mg", 0.0914, 0.1969, 0.8931], ["O", 0.0269, 0.9659, 0.9612], ["O", 0.2055, 0.3689, 0.7687], ["N", 0.7097, 0.4324, 0.7202], ["Mg", 0.5464, 0.6321, 0.8848], ["Mg", 0.7687, 0.7676, 0.7531], ["N", 0.4829, 0.4492, 0.7445], ["Si", 0.8641, 0.585, 0.7135], ["O", 0.1328, 0.2668, 0.6573], ["O", 0.1274, 0.2794, 0.9651], ["O", 0.5644, 0.4926, 0.905], ["O", 0.0698, 0.027, 0.6831], ["O", 0.5217, 0.5582, 0.9614], ["Si", 0.0869, 0.3849, 0.7873], ["Mg", 0.334, 0.706, 0.8928], ["O", 0.8338, 0.6995, 0.6152], ["Mg", 0.959, 0.0843, 0.6589], ["Si", 0.4202, 0.8921, 0.7939], ["Mg", 0.6686, 0.5183, 0.9378], ["Si", 0.8973, 0.9333, 0.8148], ["O", 0.8471, 0.6871, 0.9577], ["Si", 0.8207, 0.823, 0.631], ["Mg", 0.8239, 0.5655, 0.6418], ["Mg", 0.4799, 0.0815, 0.6867], ["O", 0.9582, 0.9762, 0.6233], ["O", 0.8479, 0.1726, 0.9637], ["O", 0.9653, 0.3675, 0.674], ["O", 0.3273, 0.0942, 0.7588], ["O", 0.9605, 0.5037, 0.6252], ["Mg", 0.325, 0.949, 0.737], ["Mg", 0.2258, 0.133, 0.8395], ["O", 0.4536, 0.5735, 0.8162], ["Mg", 0.2998, 0.4054, 0.844], ["Si", 0.4499, 0.6921, 0.8364], ["Si", 0.2962, 0.9239, 0.6407], ["Mg", 0.9864, 0.4177, 0.8944], ["Mg", 0.1544, 0.6042, 0.8215], ["N", 0.3721, 0.7838, 0.8229], ["O", 0.8125, 0.1519, 0.6236], ["O", 0.6293, 0.3317, 0.9598], ["Mg", 0.9911, 0.2085, 0.741], ["Si", 0.8859, 0.4895, 0.8536], ["O", 0.5019, 0.5046, 0.6194], ["N", 0.9992, 0.2733, 0.9159], ["O", 0.7785, 0.9914, 0.6771], ["O", 0.686, 0.8337, 0.6204], ["Mg", 0.4007, 0.5419, 0.6501], ["O", 0.1506, 0.413, 0.8191], ["Si", 0.6295, 0.4407, 0.7533], ["Mg", 0.4921, 0.8148, 0.7444], ["O", 0.4763, 0.6928, 0.9167], ["Mg", 0.1662, 0.1046, 0.7761], ["Mg", 0.7829, 0.2838, 0.7625], ["Mg", 0.3711, 0.9467, 0.8479], ["Mg", 0.3014, 0.4558, 0.7335], ["Mg", 0.7987, 0.3095, 0.7009], ["O", 0.3577, 0.1631, 0.9633], ["O", 0.5857, 0.7852, 0.8562], ["O", 0.8245, 0.7749, 0.6622], ["Mg", 0.2611, 0.1826, 0.6628], ["O", 0.4284, 0.0436, 0.8035], ["O", 0.1442, 0.6111, 0.9059], ["N", 0.0745, 0.0066, 0.8112], ["N", 0.6596, 0.373, 0.6261], ["O", 0.6694, 0.1803, 0.6721], ["O", 0.3368, 0.6363, 0.619], ["Mg", 0.6841, 0.0234, 0.9424], ["O", 0.6461, 0.018, 0.9041], ["O", 0.371, 0.8998, 0.8921], ["O", 0.926, 0.3643, 0.8545], ["O", 0.3152, 0.1916, 0.7038], ["N", 0.0263, 0.6474, 0.8441], ["O", 0.0807, 0.0896, 0.7386], ["N", 0.4706, 0.9396, 0.7131], ["Mg", 0.9813, 0.2381, 0.8356], ["Mg", 0.3997, 0.4351, 0.7849], ["Mg", 0.0521, 0.8379, 0.8344], ["O", 0.3599, 0.2331, 0.6214], ["O", 0.8246, 0.8998, 0.7831], ["O", 0.4872, 0.7491, 0.6623], ["Mg", 0.8054, 0.3026, 0.6428], ["Si", 0.9995, 0.2959, 0.9492], ["O", 0.229, 0.1617, 0.9096], ["Mg", 0.4936, 0.368, 0.7067], ["O", 0.3218, 0.6404, 0.7301], ["Si", 0.5002, 0.174, 0.9481], ["N", 0.1301, 0.7809, 0.9624], ["O", 0.2091, 0.9638, 0.8591], ["Mg", 0.0776, 0.5751, 0.6607], ["O", 0.0411, 0.8351, 0.9145], ["O", 0.5321, 0.0544, 0.9625], ["O", 0.7427, 0.4469, 0.8357], ["Si", 0.5273, 0.054, 0.8929], ["O", 0.1605, 0.9152, 0.7157], ["O", 0.3463, 0.6623, 0.9633], ["Si", 0.0129, 0.8153, 0.9478], ["O", 0.1347, 0.2333, 0.856], ["O", 0.0942, 0.535, 0.7826], ["N", 0.4516, 0.9339, 0.6249], ["Mg", 0.6624, 0.0083, 0.6486], ["Si", 0.4416, 0.1776, 0.7828], ["Mg", 0.0071, 0.8221, 0.687], ["N", 0.5644, 0.101, 0.8593], ["Mg", 0.2417, 0.9922, 0.8992], ["O", 0.735, 0.5848, 0.7713], ["Mg", 0.7437, 0.8143, 0.6947], ["O", 0.867, 0.5065, 0.8876], ["O", 0.1762, 0.9008, 0.6186], ["O", 0.8091, 0.1936, 0.7289], ["O", 0.8499, 0.7781, 0.829], ["O", 0.9949, 0.5897, 0.7288], ["Mg", 0.7696, 0.5999, 0.8116], ["Mg", 0.3576, 0.7434, 0.6947], ["Si", 0.4926, 0.6828, 0.9493], ["Mg", 0.7693, 0.0402, 0.7912], ["Si", 0.5071, 0.3686, 0.6334], ["Mg", 0.1631, 0.6425, 0.7499], ["O", 0.3493, 0.587, 0.8629], ["O", 0.9171, 0.6007, 0.6789], ["O", 0.1265, 0.3334, 0.7117], ["O", 0.3079, 0.8228, 0.7684], ["Mg", 0.4281, 0.3, 0.8959], ["N", 0.9279, 0.2454, 0.7813], ["Si", 0.1134, 0.3675, 0.6798], ["Mg", 0.5701, 0.2762, 0.8451], ["Mg", 0.6866, 0.9968, 0.8585], ["O", 0.2364, 0.5256, 0.6722]]}, "definitions": "The barrier for holes is the channel's valence edge less the insulator's, and that for electrons is the insulator's conduction edge less the channel's. By our own rule, the glass's valence edge passes over one filled level for every 20 anions, which in oxides usually puts it 0.2 to 0.7 eV under the highest, and with nitrogen can put it further. Its conduction edge passes over up to as many empty levels that are spread over fewer than ten atoms.", "run_times": ["r²SCAN and HSE06 on the channel's crystal (4 atoms): 11 s on 16 vCPUs (Intel Xeon).", "melt, quench and vibrations of the glass with PET-MAD, 6 runs (131 atoms): 1,173 to 3,138 s each on 4 vCPUs (AMD EPYC, Intel Xeon).", "r²SCAN relaxation of the glass in the DFT code, 6 runs (131 atoms): 105 to 505 s each on 16 vCPUs (AMD EPYC, Intel Xeon).", "levels of the glass in the DFT code, once with HSE06 and twice with dielectric-dependent PBE0, 6 runs (131 atoms): 278 to 562 s each on 16 vCPUs (AMD EPYC, Intel Xeon).", "melt and quench of the insulator on the channel with PET-MAD, 10 runs (314 atoms): 866 to 1,285 s each on 16 vCPUs (AMD EPYC, Intel Xeon).", "r²SCAN relaxation of the stack in the DFT code, 10 runs (404 atoms): 358 to 999 s each on 16 vCPUs (AMD EPYC, Intel Xeon)."]}